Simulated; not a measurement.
{"formula": "Li2PtSb", "space_group": "F-43m", "property": "surface energy and work function", "of": {"face": "(1 0 0)", "termination": "half a plane of LiSb, with LiPt at 1.58 Å beneath it as cut"}, "method": {"name": "r²SCAN on a slab", "program": "dft", "known_error": "In our r²SCAN tests, work functions were 0.2 eV too low on average and up to 0.7 (37 faces of 16 crystals), and five elements' mean surface energies within 21% of measurement; compounds' are untested."}, "notes": ["The surface stress is rough: in our test on one face of a metal, it went from 0.8 to 1.9 N/m with the mesh and the thickness.", "The cut leaves half of one plane on each side, and a face that ends in a whole plane can have very different values.", "The cut breaks 30.1 Li–Sb (2.73 to 3.15 Å), 20.1 Li–Pt (2.73 to 3.15 Å), 10.0 Li–Li (2.73 Å) and 10.0 Pt–Sb (2.73 Å) bonds per nm², for the two new faces together.", "The slab is bare and stoichiometric. A learned potential (PET-OMat) chose its cut and starting positions, from which r²SCAN relaxed it. A reconstruction may have been missed, and no other thickness was tried.", "The values leave out spin–orbit coupling."], "caution": "Some of these results are doubtful; see the notes after them.", "values": {"surface_energy_J_per_m2": 0.89, "work_function_eV": 3.85, "tensile_surface_stress_averaged_over_directions_N_per_m": 0.9, "outer_atoms_move_out_from_slab_middle_A": {"Li": -0.22, "Sb": 0.11}}, "structure": {"cell": {"a": 6.309}, "sites": [["Li", "4a", 0, 0, 0], ["Li", "4c", 0.25, 0.25, 0.25], ["Pt", "4b", 0.5, 0.5, 0.5], ["Sb", "4d", 0.75, 0.75, 0.75]], "relaxed_in": "r²SCAN", "starting_structure": "a calculated one from the Materials Project", "slab": {"atoms": 40, "thickness_A": 15.8, "surface_cell": {"a": 6.31, "b": 6.31, "gamma": 90.0}}}, "ground_state": {"method": "r²SCAN", "program": "dft", "energy_above_hull_meV_per_atom": 0, "magnetic_order": "none"}, "notes_on_the_results": {"notes": ["Relaxing forms new Li–Li bonds of 2.99 Å in place of severed ones.", "It moves Li atoms by up to 2.2 Å, so the values are of a face that has rearranged, and may no longer end as it was cut.", "Another cut of this face gives 0.91 J/m², as the mean of its two sides."]}, "run_times": {"this_property": ["The learned potential PET-OMat, first guess at the structure, which DFT may not use (4 atoms): 8 s on 4 vCPUs (AMD EPYC).", "The learned potential PET-OMat, screening and relaxations of candidate slabs, 3 runs (at most 112 atoms): from 30 s (1 face) to 1.7 min (8 faces) on 16 vCPUs, summing to 3.1 min.", "r²SCAN relaxation in a fixed cell, 4 runs (cell with vacuum): from 9 s (16 atoms, 81 k-points, 4 steps) to 65 s (40 atoms, 36 k-points, 6 steps) on 16 vCPUs (AMD EPYC), summing to 2.2 min.", "r²SCAN single point, 4 runs (cell with vacuum): from 9 s (16 atoms, 169 k-points) to 60 s (40 atoms, 81 k-points) on 16 vCPUs (AMD EPYC), summing to 2.2 min.", "r²SCAN single point, 4 runs: from 29 s (4 atoms, 3,042 k-points) to 54 s (4 atoms, 3,510 k-points) on 4 vCPUs (AMD EPYC), summing to 2.7 min.", "Together these used 2.2 vCPU-hours.", "These runs were for 4 cuts of its faces together."]}}